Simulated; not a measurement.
{"formula": "Mn6FeSnN2", "space_group": "P4/mmm", "property": "Mössbauer parameters", "of": {"nucleus": "119Sn"}, "method": {"name": "r²SCAN", "program": "dft", "known_error": "In our tests its isomer shifts missed 27 measured ones by 0.12 mm/s on average, and its splittings were typically a quarter off, and too large for tin(II)."}, "notes": ["The parameters are for atoms at rest. Velocities are for the γ ray of 23.87 keV. The splitting has the sign of eQVzz, for the excited level's tabulated quadrupole moment Q of −132 mb (Stone, IAEA, INDC(NDS)-0833, 2021).", "The hyperfine field rests on the calculated magnetic order, leaves out its orbital and dipolar parts, and isn't given as a value. At Sb in Pd₂MnSb it was 15% too large (Phys. Rev. C 13, OSTI 7362589).", "The isomer shift is against CaSnO₃ or SnO₂, from the density at the nucleus by a straight line that is fitted to the measured shifts of 27 sites. How well it ranks similar crystals hasn't been tested.", "Spin–orbit coupling is left out, which can move the gradients at and beside Sn. In our tests it moved some heavy elements' by next to nothing, and Bi's in Bi₂Se₃ by over half.", "The gradients are those of the magnetic state, whose order, uneven filling of the orbitals or slight distortion can give a site a gradient or an asymmetry that the structure's symmetry forbids.", "The remaining notes are on the crystal's structure and ground state.", "r²SCAN can give a metal moments that are too large, or that the real one lacks, and can choose the wrong order.", "r²SCAN's large moments on Mn made several metals' volumes over 5% too large in our tests.", "r²SCAN puts the magnetic metals Cr, Fe and Co too low in energy beside many of their compounds, so this crystal's energy above the hull may be too high."], "values": {"sites": {"Sn": {"isomer_shift_mm_per_s": 1.81, "quadrupole_splitting_mm_per_s": -0.5, "Vzz_1e21_V_per_m2": 6.05, "asymmetry": 0, "Vzz_axis": "along c", "contact_hyperfine_field_T": null}}}, "structure": {"cell": {"a": 4.027, "c": 7.948}, "sites": [["Mn", "1a", 0, 0, 0], ["Mn", "1b", 0, 0, 0.5], ["Mn", "4i", 0, 0.5, 0.2367], ["Fe", "1c", 0.5, 0.5, 0], ["Sn", "1d", 0.5, 0.5, 0.5], ["N", "2g", 0, 0, 0.2515]], "relaxed_in": "r²SCAN", "starting_structure": "a calculated one, made by putting other elements into a structure from the Materials Project or the Crystallography Open Database and relaxing it with the learned potential PET-OMat"}, "ground_state": {"method": "r²SCAN", "program": "dft", "energy_above_hull_meV_per_atom": 23, "magnetic_order": "ferrimagnetic"}, "notes_on_the_results": {"notes": ["At Sn the calculation gives a contact hyperfine field of +42.0 T, counted as positive along the crystal's net spin moment.", "By Löwdin's projections, Sn's valence shell holds 1.58 s and 3.41 p electrons, of which the p orbital along the axis of Vzz holds 1.11 electrons, and the two across it 1.15 each on average. These counts move charge from anions to cations, so they compare only between sites with like neighbours, and to about 0.03 electron. In our tests an imbalance of under 0.2 electron followed the gradient poorly. In a few test crystals an s electron was worth about +3.6 mm/s of shift, and a p electron −0.4."]}, "run_times": {"this_property": ["r²SCAN single point with electric field gradients, 2 runs (10 atoms, spin-polarised): 40 s (1,440 k-points) and 76 s (3,072 k-points) on 16 vCPUs (AMD EPYC).", "r²SCAN single point (10 atoms, 648 k-points, spin-polarised): 75 s on 4 vCPUs (AMD EPYC).", "Together these used 36 vCPU-minutes."]}}